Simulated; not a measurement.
{"formula": "Ta4Cu2N", "space_group": "Fd-3m", "property": "relaxed structure and formation energy", "method": {"name": "r²SCAN", "program": "dft", "known_error": "On alloys and other crystals with few anions or none in our tests, it missed measured formation enthalpies by 0.05 eV per atom and volumes by 1.5% on average. Its competing phases and elements may have used any of our builds. Put on one zero, their energies agreed within 0.13 meV per atom in nine of ten, but about one magnetic run in fifty ended in another state."}, "notes": ["A learned potential took the relaxation's first steps, and DFT finished it. No distortion of lower symmetry was looked for, except any that an order of spins or orbitals brings, so the crystal may be unstable against one.", "The values with spin–orbit coupling rest on a further run, with no atom moved. All the others leave it out.", "The hull is built from a list of measured and predicted phases of these elements, in the same method. Most of those were relaxed by a learned potential and then loosely by DFT, which in a few left the potential's cell as it was.", "In our tests the cohesive energies of 22 transition metals missed by 0.4 eV per atom on average, and a compound carries its elements' errors in proportion.", "The states at the Fermi level are averaged over about 0.1 eV.", "A label such as Ta1 counts that element's sites, in the structure's order.", "The formation energy is relative to bcc Ta, fcc Cu and N₂ molecules.", "Our list of phases has no other structure of this formula, so none was compared."], "structure": {"origin_choice": 2, "cell": {"a": 11.612}, "sites": [["Ta", "16c", 0, 0, 0], ["Ta", "48f", 0.4376, 0.125, 0.125], ["Cu", "32e", 0.2093, 0.2093, 0.2093], ["N", "16d", 0.5, 0.5, 0.5]], "relaxed_in": "r²SCAN", "before_relaxation": {"source": "a guess, made by putting other elements into another crystal's structure, and relaxing or resizing it with learned potentials", "space_group": "Fd-3m", "origin_choice": 2, "cell": {"a": 11.611}, "sites": [["Ta", "16c", 0, 0, 0], ["Ta", "48f", 0.4403, 0.125, 0.125], ["Cu", "32e", 0.2084, 0.2084, 0.2084], ["N", "16d", 0.5, 0.5, 0.5]]}}, "values": {"formation_energy_eV_per_atom": -0.494, "energy_above_hull_meV_per_atom": 0, "cohesive_energy_eV_per_atom": 6.84, "band_gap_eV": 0.0, "states_at_fermi_level_per_eV_per_atom": 0.48, "unenhanced_sommerfeld_coefficient_mJ_per_K2_per_mol_of_atoms": 1.13, "density_g_per_cm3": 14.67, "volume_Å3_per_atom": 13.98, "magnetic_order": "none", "formation_energy_with_spin_orbit_eV_per_atom": -0.499, "band_gap_with_spin_orbit_eV": 0.0, "states_at_fermi_level_with_spin_orbit_per_eV_per_atom": 0.48, "dimensions_of_bonding": 3, "is_polar": false, "nearest_neighbours_Å": {"Ta–N": 2.18, "Ta–Cu": 2.52}, "neighbours": {"Ta1": "6 Cu at 2.52 Å and 6 Ta at 2.99 Å [icosahedron]", "Ta2": "2 N at 2.18 Å (141° apart), 4 Cu (2 at 2.73 and 2 at 2.99 Å) and 10 Ta (2 at 2.99 and 8 at 3.08 Å)", "Cu": "9 Ta (3 at 2.52, 3 at 2.73 and 3 at 2.99 Å) and 3 Cu at 2.77 Å [icosahedron]", "N": "6 Ta at 2.18 Å [NTa₆ octahedron]"}, "lowest_mixture_of_other_formulas": [{"formula": "Ta8N", "space_group": "I4/mmm", "share_of_atoms": 0.429, "formation_energy_eV_per_atom": -0.352, "structure_is_from": "our own calculations"}, {"formula": "Ta2N", "space_group": "P-31m", "share_of_atoms": 0.286, "formation_energy_eV_per_atom": -1.035, "structure_is_from": "the Materials Project"}, {"formula": "Cu", "share_of_atoms": 0.286}], "energy_above_that_mixture_meV_per_atom": -47}, "notes_on_the_results": {"notes": ["The relaxed crystal is itself among the listed phases, one built by analogy with a form of Ta₄Ni₂N.", "No lower state came from starting with parallel spins."]}, "run_times": {"relaxation_and_ground_state": ["The learned potential PET-MAD, first guess at the structure, which DFT may not use (28 atoms): 9 s on 4 vCPUs (AMD EPYC).", "r²SCAN single point, 3 runs (28 atoms): from 25 s (5×5×5 k-mesh, light settings) to 46 s (6×6×6 k-mesh) on 4 vCPUs (Intel Xeon), summing to 1.8 min.", "r²SCAN single point, 2 runs (28 atoms, 5×5×5 k-mesh, spin-polarised, light settings): 7 to 14 s each on 16 vCPUs (Intel Xeon).", "r²SCAN relaxation (28 atoms, 5×5×5 k-mesh, 5 steps): 11 s on 16 vCPUs (AMD EPYC).", "r²SCAN single point with band energies (28 atoms, 5×5×5 k-mesh, bands at 29 k-points): 19 s on 16 vCPUs (Intel Xeon).", "r²SCAN single point with density of states (28 atoms, 4×4×4 k-mesh, 8×8×8 k-mesh for the density of states): 27 s on 16 vCPUs (Intel Xeon).", "r²SCAN+SOC single point with density of states (28 atoms, 4×4×4 k-mesh, 8×8×8 k-mesh for the density of states): 47 s on 16 vCPUs (Intel Xeon).", "Together these used 41 vCPU-minutes."]}}